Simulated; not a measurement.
{"formula": "K3Bi2(PO4)3", "space_group": "C2/c", "property": "effective masses", "method": {"name": "r²SCAN without spin–orbit coupling or phonons, as the bare bands' conductivity masses, averaged over each edge's carriers at 300 K", "program": "The DFT code and BoltzTraP2 26.3.1"}, "notes": ["A carrier's mass is the harmonic mean over directions.", "The distance to the next band is the least at one k-point, among the states within 0.1 eV of the edge.", "Spin–orbit coupling on its heavy atoms can change the masses markedly.", "Values are capped at 50 mₑ. A heavier mass is only rough, and the interpolation's noise can make it far too light.", "Coordinates of k are in the reciprocal axes of the conventional cell.", "The remaining notes are on the crystal's structure and ground state.", "With spin–orbit coupling a gap in r²SCAN is usually too narrow, so it needn't be nearer the real one than the gap without."], "caution": "Some of these results are doubtful; see the notes after them.", "values": {"electron_mass_mₑ": 1.4, "electron_masses_by_direction_mₑ": {"along c": 0.93, "along b": 1.0, "normal to the bc plane": 6.9}, "electron_density_of_states_mass_mₑ": 2.9, "effective_density_of_conduction_states_at_300_K_per_cm3": 1.2e+20, "conduction_bottom_at": "near k = (0.48, 0, −0.59)", "distance_to_the_next_conduction_band_eV": 0.0, "hole_mass_mₑ": 6.1, "hole_masses_by_direction_mₑ": {"at 3° from the normal to the ab plane": 3.6, "at 3° from a": 4.9, "along b": "over 50"}, "hole_density_of_states_mass_mₑ": 7.4, "effective_density_of_valence_states_at_300_K_per_cm3": 5.1e+20, "valence_top_at": "near k = (0.48, 0, −0.49)", "distance_to_the_next_valence_band_eV": 0.0}, "structure": {"cell": {"a": 13.73, "b": 13.402, "c": 6.809, "beta": 114.71}, "sites": [["K", "4a", 0, 0, 0], ["K", "4e", 0, 0.224, 0.25], ["K", "4e", 0, 0.4833, 0.25], ["Bi", "8f", 0.238, 0.3554, 0.1688], ["P", "4e", 0, 0.7433, 0.25], ["P", "8f", 0.2409, 0.3933, 0.6373], ["O", "8f", 0.0661, 0.3277, 0.9419], ["O", "8f", 0.0702, 0.1901, 0.679], ["O", "8f", 0.1568, 0.0664, 0.3716], ["O", "8f", 0.1733, 0.338, 0.4215], ["O", "8f", 0.1717, 0.4774, 0.6663], ["O", "8f", 0.2313, 0.1814, 0.1707]], "relaxed_in": "r²SCAN", "starting_structure": "a measured one from the Crystallography Open Database"}, "ground_state": {"method": "r²SCAN", "program": "dft", "energy_above_hull_meV_per_atom": 0, "magnetic_order": "none"}, "notes_on_the_results": {"notes": ["Holes, whose edge lies at a point near k = (0.48, 0, −0.49): 3.62 mₑ at 3° from the normal to the ab plane, 4.91 at 3° from a and 71 along b, with a harmonic mean of 6.07. Their density-of-states mass, with all bands and valleys, is 7.41 mₑ. At the edge's own wavevector, the next band lies 0.14 eV lower. Among the states within 0.1 eV of the edge, that vertical distance falls to zero.", "The remaining notes are on the crystal's structure and ground state.", "The ground state's band edges weren't searched for again with spin–orbit coupling, so its gap with that may be too wide.", "Without spin–orbit coupling, a wide gap in r²SCAN of an oxide of Bi is typically within about 10% of the measured edge of absorption."], "on_the_method": {"known_error": "We have no test on bands as narrow as its holes', whose masses depend strongly on the functional, and whose real carriers often hop as small polarons."}}, "run_times": {"this_property": ["r²SCAN single point with band energies, 7 runs (40 atoms, 18 k-points): from 8 s (bands at 2 k-points) to 84 s (bands at 320 k-points) on 16 vCPUs (AMD EPYC), summing to 5.2 min.", "BoltzTraP2, band interpolation and Boltzmann transport (40 atoms, 9 bands, 563 irreducible k-points): 19 s on 4 vCPUs (AMD EPYC).", "Together these used 85 vCPU-minutes."]}}